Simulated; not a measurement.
{"material": "amorphous Si₅₉P₂₁Al₂₀ oxide", "family": "silicate glasses and oxynitrides", "design": {"base": "Si", "second": "Al", "second_percent": 20, "third": "P", "third_percent": 21, "fourth": null, "fourth_percent": 0, "nitrogen": 0}, "nominal_atomic_percent": {"Al": 6.66, "O": 66.72, "P": 6.99, "Si": 19.63}, "method": "One cell of this glass, which learned potentials quenched from the melt and DFT then relaxed. One cell's values scatter about the glass's. Springs kept the hot anions from pairing. So fast a quench leaves more disorder than a real glass has, and the composition may really crystallise or unmix. VASP then calculated the cells in r²SCAN+rVV10 at one k-point, without spin. A cell counts as relaxed if no force is over 0.15 eV/Å. A learned potential proposes how the ions follow a strain or a field, and directions in which it slides are pinned. That can leave one cell's modulus a fifth too high. The moduli are Voigt's averages, an upper bound. Neighbours are counted within 1.32 times the cation's usual distance to its three nearest anions, and their means are over the cations. The mean bond length averages each kind of bond's median. The formation energy is from the elements' crystals and molecules, whose runs had their own cutoff and k-meshes, with no correction. The electrons' responses are plain r²SCAN's. The spectrum is of independent electrons on a finer mesh, with the empty bands raised by HSE06's shift. Tauc's line is fitted where α is 30,000 to 200,000 per cm, and no gap is given where it ends well below the cells' lowest transitions. The index is at 633 nm, from ε∞ in a finite field, with that spectrum's dispersion.", "check_against_measurements": {"summary": "Against measurements on dense films and bulk glasses of oxides and oxynitrides, this method's mean error, and its root-mean-square error in a change, were: density 1% low and 5% (45 cases); Young's modulus 18% low and 21% (29 cases); index 1% high and 3% (34 cases); dielectric constant κ 3% low and 37% (76 cases); Tauc gap 13% low and 23% (31 cases, and 1 with no value). Over amorphous materials of all sorts, they were 1% high and 2% for 50 bond lengths, and 1% high and 13% for 53 coordination numbers. No formation energy or thermal conductivity was compared.", "properties": {"density": {"bar": "met", "least_change_taken_as_resolved": "12%"}, "Young's modulus": {"bar": "missed, with an error in a change of 21% (23% among films), against a bar of 11% and 64% for predicting no change", "least_change_taken_as_resolved": "26%"}, "refractive index": {"bar": "missed, with an error in a change of 4.1% among films, against a bar of 3.5% and 19% for predicting no change", "least_change_taken_as_resolved": "7%"}, "dielectric constant κ": {"bar": "missed, with an error in a change of 37% (45% among films), against a bar of 15% and 90% for predicting no change", "least_change_taken_as_resolved": "45%"}, "Tauc gap": {"bar": "missed, with an error in a change of 23%, against a bar of 9% and 39% for predicting no change", "least_change_taken_as_resolved": "26%"}, "mean bond length": {"bar": "missed, with an error in a change of 2.7% among films, against a bar of 2% and 22% for predicting no change", "least_change_taken_as_resolved": "4%"}, "mean coordination number": {"bar": "missed, with an error in a change of 13% (15% among films), against a bar of 10% and 69% for predicting no change", "least_change_taken_as_resolved": "17%"}}}, "atoms_in_the_cell": {"Al": 7, "O": 68, "P": 7, "Si": 20}, "density_g_per_cm3": 2.487, "mean_coordination": 4.118, "mean_bond_length_angstrom": 1.636, "formation_energy_ev_per_atom": -2.866, "static_dielectric_constant": 4.869, "refractive_index": 1.517, "tauc_gap_ev": 7.239, "electronic_dielectric_constant": 2.277, "hse06_gap_between_levels_at_gamma_ev": 6.293, "failures": ["It gave no elastic constants. They came out unstable, which this method's noise can cause."], "structure_from_the_learned_potential": {"cubic_cell_side_angstrom": 11.14, "positions_angstrom": {"Al": [[3.665, 5.897, 6.995], [10.906, 2.134, 10.518], [0.99, 1.341, 5.619], [2.932, 8.725, 6.752], [1.5, 4.366, 8.542], [11.053, 8.705, 9.778], [8.378, 3.99, 10.984]], "O": [[10.066, 7.37, 6.277], [0.939, 3.642, 7.073], [10.401, 1.427, 5.722], [10.184, 3.556, 3.285], [5.863, 1.689, 2.479], [1.068, 3.053, 9.607], [8.772, 0.162, 7.39], [5.923, 9.673, 10.93], [5.712, 4.901, 2.109], [7.31, 0.24, 1.151], [4.056, 0.888, 7.031], [7.262, 2.69, 0.611], [6.923, 3.661, 7.027], [3.866, 9.924, 5.722], [8.468, 1.8, 2.619], [10.289, 7.54, 1.674], [1.52, 0.238, 4.426], [3.729, 7.359, 5.742], [3.961, 6.007, 3.693], [6.188, 10.936, 6.199], [3.968, 9.129, 1.366], [10.175, 9.852, 5.604], [9.663, 1.603, 9.455], [7.748, 5.396, 0.623], [1.564, 0.851, 7.215], [3.242, 4.537, 8.293], [9.762, 9.785, 2.757], [4.16, 8.085, 10.1], [9.369, 5.933, 4.082], [3.011, 7.26, 7.98], [0.439, 5.79, 0.178], [8.244, 9.024, 0.778], [2.888, 10.02, 8.087], [1.679, 10.173, 2.159], [0.471, 5.725, 8.819], [5.214, 3.32, 8.906], [4.192, 3.366, 3.55], [3.394, 3.213, 10.711], [8.423, 11.053, 4.653], [2.988, 5.777, 10.248], [5.353, 5.072, 10.645], [10.642, 9.645, 0.077], [7.079, 1.694, 8.563], [2.689, 4.962, 5.82], [5.806, 7.251, 0.89], [0.546, 5.629, 2.718], [1.234, 1.33, 0.058], [1.516, 8.095, 9.966], [5.367, 5.726, 7.105], [1.289, 8.607, 6.21], [7.612, 3.945, 9.389], [1.801, 7.617, 1.518], [9.827, 4.632, 10.115], [4.558, 0.923, 4.608], [8.033, 10.731, 9.827], [0.147, 1.29, 2.487], [7.787, 6.092, 6.145], [0.304, 4.949, 5.148], [10.7, 9.223, 8.156], [5.541, 7.972, 4.008], [3.026, 1.275, 2.491], [8.379, 8.258, 4.517], [1.657, 2.836, 4.902], [9.949, 2.802, 0.738], [6.083, 4.693, 4.739], [3.005, 8.318, 3.645], [3.008, 1.096, 9.237], [10.004, 7.215, 9.961]], "P": [[1.46, 4.103, 5.719], [2.842, 0.369, 7.884], [7.203, 1.662, 1.704], [4.789, 11.12, 5.858], [10.686, 5.868, 10.031], [4.19, 7.479, 4.248], [6.664, 3.196, 8.507]], "Si": [[7.399, 10.169, 0.041], [10.048, 2.307, 2.298], [4.082, 4.467, 9.827], [9.787, 9.026, 1.28], [9.383, 0.248, 5.939], [2.843, 7.285, 9.636], [4.355, 1.799, 3.267], [9.1, 9.646, 4.211], [10.63, 5.017, 3.753], [6.178, 5.677, 0.759], [10.934, 8.69, 6.674], [1.584, 0.499, 2.858], [8.872, 6.899, 5.289], [2.293, 2.128, 10.296], [4.964, 8.473, 0.274], [0.505, 6.695, 1.523], [6.523, 5.088, 6.247], [2.606, 8.857, 2.157], [5.017, 4.763, 3.528], [8.438, 0.791, 8.83]]}}, "structure_relaxed_by_dft": {"cubic_cell_side_angstrom": 11.112, "positions_angstrom": {"Al": [[3.679, 5.879, 6.98], [10.868, 2.179, 10.505], [0.98, 1.328, 5.598], [2.939, 8.698, 6.731], [1.508, 4.382, 8.531], [11.004, 8.698, 9.746], [8.354, 3.984, 10.958]], "O": [[10.05, 7.37, 6.271], [0.967, 3.646, 7.059], [10.365, 1.453, 5.668], [10.142, 3.533, 3.323], [5.834, 1.672, 2.449], [1.07, 3.065, 9.589], [8.763, 0.194, 7.367], [5.91, 9.641, 10.865], [5.71, 4.875, 2.108], [7.29, 0.235, 1.124], [4.011, 0.891, 7.002], [7.237, 2.68, 0.591], [6.894, 3.623, 7.016], [3.909, 9.881, 5.729], [8.419, 1.795, 2.608], [10.298, 7.526, 1.673], [1.518, 0.215, 4.419], [3.728, 7.326, 5.723], [3.937, 5.993, 3.663], [6.184, 10.979, 6.212], [3.959, 9.14, 1.358], [10.15, 9.851, 5.58], [9.624, 1.623, 9.458], [7.741, 5.397, 0.629], [1.528, 0.829, 7.199], [3.252, 4.521, 8.266], [9.733, 9.762, 2.754], [4.132, 8.042, 10.087], [9.387, 5.941, 4.075], [3.0, 7.236, 7.956], [0.432, 5.785, 0.142], [8.221, 8.979, 0.784], [2.874, 9.986, 8.068], [1.641, 10.121, 2.15], [0.447, 5.722, 8.763], [5.199, 3.303, 8.901], [4.171, 3.346, 3.537], [3.396, 3.192, 10.702], [8.373, 11.032, 4.633], [2.94, 5.739, 10.212], [5.332, 5.086, 10.622], [10.609, 9.636, 0.074], [7.05, 1.682, 8.579], [2.736, 4.924, 5.801], [5.78, 7.243, 0.915], [0.555, 5.565, 2.672], [1.208, 1.345, 0.08], [1.485, 8.068, 9.937], [5.381, 5.722, 7.117], [1.297, 8.601, 6.178], [7.584, 3.95, 9.365], [1.842, 7.559, 1.507], [9.796, 4.623, 10.077], [4.537, 0.897, 4.586], [8.041, 10.674, 9.79], [0.118, 1.266, 2.497], [7.803, 6.038, 6.138], [0.365, 4.946, 5.122], [10.68, 9.244, 8.131], [5.539, 7.924, 3.996], [3.004, 1.249, 2.472], [8.341, 8.24, 4.525], [1.678, 2.813, 4.897], [9.914, 2.83, 0.759], [6.046, 4.685, 4.743], [3.014, 8.312, 3.639], [2.971, 1.09, 9.21], [9.956, 7.206, 9.916]], "P": [[1.497, 4.083, 5.706], [2.81, 0.361, 7.863], [7.172, 1.649, 1.678], [4.785, 11.109, 5.854], [10.643, 5.863, 9.98], [4.181, 7.451, 4.231], [6.645, 3.178, 8.501]], "Si": [[7.389, 10.123, 0.029], [10.002, 2.301, 2.313], [4.079, 4.444, 9.808], [9.767, 9.002, 1.281], [9.344, 0.277, 5.905], [2.812, 7.258, 9.612], [4.335, 1.778, 3.248], [9.063, 9.625, 4.202], [10.627, 4.995, 3.747], [6.17, 5.674, 0.768], [10.913, 8.699, 6.651], [1.56, 0.477, 2.848], [8.861, 6.885, 5.284], [2.279, 2.122, 10.285], [4.948, 8.46, 0.273], [0.526, 6.659, 1.503], [6.518, 5.062, 6.247], [2.602, 8.829, 2.145], [4.994, 4.743, 3.517], [8.421, 0.788, 8.816]]}}, "run_times": ["melt and quench on the learned potential PET-MAD-S 1.6 (with VASP's single points, to correct its pressure), 6 runs (102 to 103 atoms): 6,797 to 8,279 s each on 4 vCPUs (AMD EPYC).", "r²SCAN+rVV10 relaxation in VASP, 6 runs (102 to 103 atoms): 460 to 2,271 s each on 16 vCPUs (AMD EPYC).", "r²SCAN response to a field in VASP, 4 runs (102 atoms): 757 to 1,692 s each on 16 vCPUs (AMD EPYC, Intel Xeon).", "r²SCAN response to a field in VASP (again, by damped steps, as the Born charges had missed their sum rule), 3 runs (102 atoms): 1,969 to 2,208 s each on 16 vCPUs (AMD EPYC).", "r²SCAN+rVV10 force constants in VASP, 4 runs (102 atoms): 463 to 754 s each on 16 vCPUs (AMD EPYC, Intel Xeon).", "r²SCAN+rVV10 elastic constants in VASP, 5 runs (102 to 103 atoms): 759 to 1,097 s each on 16 vCPUs (AMD EPYC, Intel Xeon).", "HSE06 levels in VASP, 4 runs (102 atoms): 122 to 173 s each on 16 vCPUs (AMD EPYC).", "r²SCAN optical spectrum in VASP, 4 runs (102 atoms): 389 to 871 s each on 16 vCPUs (AMD EPYC, Intel Xeon).", "r²SCAN response to a field in VASP (again, by damped steps, as the Born charges had missed their sum rule), with no result: 2,477 s on 16 vCPUs (AMD EPYC).", "r²SCAN+rVV10 elastic constants in VASP, with no result: 684 s on 16 vCPUs (Intel Xeon)."]}